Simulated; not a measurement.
{"formula": "Sr2Cu3O5", "space_group": "Cmmm", "property": "effective masses", "method": {"name": "r²SCAN without spin–orbit coupling or phonons, as the bare bands' conductivity masses, averaged over each edge's carriers at 300 K", "program": "The DFT code and BoltzTraP2 26.3.1", "known_error": "We have no test on magnets or on bands as narrow as its electrons', whose masses depend strongly on the functional, and whose real carriers often hop as small polarons."}, "notes": ["A carrier's mass is the harmonic mean over directions.", "The distance to the next band is the least at one k-point, among the states within 0.1 eV of the edge.", "The masses are averaged over magnetic domains.", "The moments are held in their order, which a real crystal may have lost at 300 K. Another order, even of nearly the same energy, can halve or double a heavy mass.", "Values are capped at 50 mₑ. A heavier mass is only rough, and the interpolation's noise can make it far too light.", "The remaining notes are on the crystal's structure and ground state.", "r²SCAN can choose the wrong magnetic order, or give one to a crystal that really has none."], "caution": "Some of these results are doubtful; see the notes after them.", "values": {"electron_mass_mₑ": 3.1, "electron_masses_by_direction_mₑ": {"along a": 1.3, "along b": 7.9, "along c": 22}, "electron_density_of_states_mass_mₑ": 9.4, "effective_density_of_conduction_states_at_300_K_per_cm3": 7.3e+20, "distance_to_the_next_conduction_band_of_its_spin_eV": 0.64, "hole_mass_mₑ": 0.72, "hole_masses_by_direction_mₑ": {"along a": 0.33, "along b": 0.87, "along c": "over 50"}, "hole_density_of_states_mass_mₑ": 3.4, "effective_density_of_valence_states_at_300_K_per_cm3": 1.6e+20, "distance_to_the_next_valence_band_of_its_spin_eV": 0.29}, "structure": {"cell": {"a": 3.916, "b": 19.347, "c": 3.473}, "sites": [["Sr", "4i", 0, 0.1017, 0], ["Cu", "2c", 0.5, 0, 0.5], ["Cu", "4j", 0, 0.3009, 0.5], ["O", "2d", 0, 0, 0.5], ["O", "4j", 0, 0.203, 0.5], ["O", "4j", 0, 0.3998, 0.5]], "relaxed_in": "r²SCAN", "starting_structure": "a calculated one from the Materials Project"}, "ground_state": {"method": "r²SCAN", "program": "dft", "energy_above_hull_meV_per_atom": 7, "magnetic_order": "antiferromagnetic"}, "notes_on_the_results": {"notes": ["Holes: 0.33 mₑ along a, 0.87 along b and 670 along c, with a harmonic mean of 0.72. Their density-of-states mass, with all bands and valleys, is 3.38 mₑ. At the edge's own wavevector, the next band of its spin lies 0.40 eV lower. Among the states within 0.1 eV of the edge, that vertical distance falls to about 0.29 eV.", "The gap of these bands, 0.60 eV, is well under HSE06's, 2.62, but HSE06 can overstate the gaps of such compounds, so either may be the nearer.", "The magnetic cell is twice as large as the crystal's primitive cell. That folds the bands, so the next band can be the same one, brought from another wavevector.", "The remaining notes are on the crystal's structure and ground state.", "Learned potentials relaxed some other structures of this formula and put them higher, and DFT didn't calculate them, so one may still be lower.", "Without a U, the gap in r²SCAN of a compound with moments on an open d shell can be several times too narrow."]}, "run_times": {"this_property": ["r²SCAN single point with band energies, 7 runs (20 atoms, 147 k-points, spin-polarised): from 22 s (bands at 2 k-points) to 61 s (bands at 302 k-points) on 16 vCPUs, summing to 5.1 min.", "BoltzTraP2, band interpolation and Boltzmann transport (20 atoms, 6 bands, 736 irreducible k-points): 28 s on 4 vCPUs (AMD EPYC).", "Together these used 83 vCPU-minutes."]}}